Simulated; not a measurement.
{"formula": "LaAg2Al4", "space_group": "Cmmm", "property": "plasma frequency and Fermi velocity", "method": {"name": "r²SCAN", "program": "The DFT code and BoltzTraP2 26.3.1", "known_error": "In our tests on 28 metals, its plasma frequencies missed the measured ones by 13% in the median and were mostly too high, most of all in the magnets Fe and FeSn, at 1.7 and 2.6 times the measured."}, "notes": ["BoltzTraP2 interpolated the bands from 4665 irreducible k-points. The sums over the Fermi surface are at 300 K, without spin–orbit coupling. The plasma frequency is Drude's, unscreened. All electrons are taken to have one mean free path λ, which isn't calculated. Correlations that make electrons heavier are left out."], "structure": {"cell": {"a": 4.463, "b": 14.043, "c": 4.474}, "sites": [["La", "2a", 0, 0, 0], ["Ag", "4j", 0, 0.4039, 0.5], ["Al", "4i", 0, 0.3089, 0], ["Al", "4j", 0, 0.1879, 0.5]], "relaxed_in": "r²SCAN", "starting_structure": "a calculated one from the Alexandria database"}, "values": {"plasma_frequency_eV": 5.4, "rms_fermi_velocity_1e5_m_per_s": 7.5, "resistivity_times_mean_free_path_1e-16_ohm_m2": 13.7, "lowest_plasma_frequency_eV": 3.31, "highest_plasma_frequency_eV": 6.43, "resistivity_times_mean_free_path_along_best_axis_1e-16_ohm_m2": 10.0, "resistivity_times_mean_free_path_along_worst_axis_1e-16_ohm_m2": 29.7}, "ground_state": {"method": "r²SCAN", "program": "dft", "energy_above_hull_meV_per_atom": 112, "magnetic_order": "none"}, "notes_on_the_results": {"notes": ["The plasma frequency is 6.43 eV along a, 5.94 along c and 3.31 along b, with a root mean square of 5.40. On their own k-mesh, these sums have 0.40 states per eV and atom at the Fermi level.", "The resistivity times λ is 10.0 × 10⁻¹⁶ Ω m² along a, 11.8 along c and 29.7 along b, with a harmonic mean of 13.7."]}, "run_times": {"this_property": ["r²SCAN single point with band energies (7 atoms, 336 k-points, bands at 116 k-points): 9 s on 4 vCPUs (AMD EPYC).", "r²SCAN single point with band energies, 10 runs (7 atoms, 336 k-points): from 5 s (bands at 261 k-points) to 28 s (bands at 1,555 k-points) on 16 vCPUs, summing to 2.0 min.", "BoltzTraP2, band interpolation and Boltzmann transport, 4 runs (7 atoms, 5 bands): from 7 s (116 irreducible k-points) to 33 s (1,708 irreducible k-points) on 4 vCPUs (Intel Xeon), summing to 64 s.", "BoltzTraP2, band interpolation and Boltzmann transport (7 atoms, 5 bands, 4,665 irreducible k-points): 76 s on 32 vCPUs (AMD EPYC).", "Together these used 77 vCPU-minutes."]}}